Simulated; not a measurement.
{"formula": "Ti2MnPtSb2", "space_group": "R3m", "property": "magnetic ground state among collinear orders", "method": {"name": "r²SCAN", "program": "dft", "known_error": "On metals of V to Ni other than oxides and halides in our tests, it told rightly whether a magnet has a net moment or is an antiferromagnet in 82 of 96, made strong magnets' net moments 14% too large on average, and gave moments to 13 of 22 that have no magnetic order. Its competing phases and elements may have used one too. Put on one zero, their energies agreed within 0.13 meV per atom in nine of ten, but about one magnetic run in fifty ended in another state."}, "notes": ["The moments are spins alone, and a site's is that within a sphere whose radius is about 0.4 of its atom's shortest bond.", "A label such as Ti1 counts that element's sites, in the structure's order.", "The values with spin–orbit coupling rest on a further run, with no atom moved and the spins started along c. All the others leave it out.", "In our tests r²SCAN made most magnetic metals' net moments too large, a few by over half. A weak moment can be several times too large, and even a large one may not be real."], "caution": "Some of these results are doubtful; see the notes after them.", "values": {"magnetic_order": "ferrimagnetic", "kind_of_order_is_decided_in_this_method": false, "net_moment_μB_per_formula_unit": 1.0, "magnetisation_T": 0.1, "site_moments_μB": {"Ti1": -0.39, "Ti2": -0.9, "Mn": 2.47}, "spin_polarisation_at_fermi_level_percent": -99, "whole_band_gap_of_the_insulating_spin_eV": 0.78, "with_spin_orbit": {"sizes_of_spin_moments_μB": {"Ti": {"from": 0.39, "to": 0.9}, "Mn": 2.47}, "net_spin_moment_μB_per_formula_unit": 0.99}, "without_it_on_the_same_k_points": {"sizes_of_spin_moments_μB": {"Ti": {"from": 0.39, "to": 0.9}, "Mn": 2.47}, "net_spin_moment_μB_per_formula_unit": 1.0}, "list_of_orders": [{"order": "spins opposed in all of the Mn–Ti2 pairs at 2.64 Å and none at 6.73 Å", "energy_meV_per_magnetic_atom": -0.2}, {"order": "the ground state's order (spins opposed in all of the Mn–Ti2 pairs at 2.64 Å and all at 6.73 Å)", "energy_meV_per_magnetic_atom": 0}, {"order": "spins opposed in 2/3 of the Mn–Ti2 pairs at 2.64 Å and 1/3 at 6.73 Å (0.5 μB on Ti)", "energy_meV_per_magnetic_atom": 131}, {"order": "spins opposed in 2/3 of the Mn–Ti2 pairs at 2.64 Å and 2/3 at 6.73 Å (0.5 μB on Ti)", "energy_meV_per_magnetic_atom": 170}]}, "structure": {"cell": {"a": 4.331, "c": 21.316}, "sites": [["Ti", "3a", 0, 0, 0], ["Ti", "3a", 0, 0, 0.4942], ["Mn", "3a", 0, 0, 0.1206], ["Pt", "3a", 0, 0, 0.624], ["Sb", "3a", 0, 0, 0.2416], ["Sb", "3a", 0, 0, 0.751]], "relaxed_in": "r²SCAN", "starting_structure": "a calculated one, made by putting other elements into a structure from the Materials Project or the Crystallography Open Database and relaxing it with the learned potential PET-OMat"}, "ground_state": {"method": "r²SCAN", "program": "dft", "energy_above_hull_meV_per_atom": 11}, "notes_on_the_results": {"notes": ["By their coarse meshes of k-points, the list's energies can be several meV off.", "The polarisation is averaged over about 0.1 eV, and is negative since it favours the minority spin.", "The magnetic order is undecided, since the lowest states are too close to rank with confidence. One of them has opposed spins and no net moment, and the values are for another.", "This is the lowest state found from 14 collinear starts. The list's distances and energies, per Mn, are from rougher runs with fewer k-points, on the structure relaxed from parallel spins. With the two compared states relaxed and with the full k-points, the lowest of them no longer lies lower. Some spins of a parallel start turned over by themselves, so there is no relaxed parallel state to compare with. The list leaves out the state without moments, which lies at +561.", "It is a half-metal, with its gap in the majority spin."]}}